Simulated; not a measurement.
{"material": "amorphous SiO₂/largely crystalline HfO₂ with an oxide layer of 75% Na and 25% Ti", "family": "dipole layers between amorphous silica and largely crystalline hafnia", "design": {"dopant": "Ti", "codopant": "Na", "share": 75}, "added_cations_1e14_per_cm2": {"Na": 5.44, "Ti": 1.81}, "method": "Learned potentials made this structure. NEP89 quenched the two films, and PET-MAD relaxed them, and then, with every mass set to 25 u, melted the middle of the stack at 5000 K, held it at 3200 K for 4.5 ps, cooled it to 1400 K in 9 ps and then to 100 K, and relaxed it. r²SCAN at 500 eV (PAW, Γ point, dipole correction) then relaxed it for up to 12 steps, towards 0.12 eV/Å. Atoms tagged 0 stayed where the potentials put them, and those tagged 2 moved as one body. The undoped stacks' and crystalline oxides' values were calculated beforehand in the DFT code, with the same PAW files. A threshold shift is the vacuum step of a blank, which is the same stack with a layer of HfO₂, less this stack's.", "check_against_measurements": "This method missed its check: for six elements, differences between mean shifts were 0.32 V off, where 0.25 was allowed and predicting no change gives 0.44. That supports a large change's direction, and not its size. The other quantities are unchecked. No measured shift was compared for Na. Measured with Ti alone, in other stacks: about +0.25 V for 1 nm of its oxide (Maeng et al., Applied Physics Letters 96, 082905, 2010).", "limits": "There is no silicon channel, gate metal or fixed charge, and the layer was put at the interface by hand. The potentials have no explicit long-range electrostatics. PET-MAD's energies favour large dipoles more than r²SCAN's do, so it probably exaggerates differences between layers. The slab's free faces can set its gap. The melt's height is fixed by an assumed volume for each oxide, which the added thickness mostly repeats.", "note": "This is one small glass. Its step scatters from glass to glass by 0.6 to 1.2 V, depending on the layer, so only the mean of many is a prediction. A state's shares are as the DFT code divides it among the atoms, and another division would give other shares.", "zero_of_the_shifts": "The blank only adds HfO₂ to HfO₂, which should shift nothing, yet its vacuum step lies 0.26 ± 0.05 V from that of the stack with no layer, for an unknown cause. So the zero of these shifts is unsure by about that much, and those from the blank were mostly more negative than the measured ones.", "threshold_shift_of_all_cells_V": {"mean": -1.309, "standard_error": 0.075, "cells": 128, "mean_from_the_stack_with_no_layer": -1.045}, "r2SCAN": {"vacuum_step_hafnia_less_silica_eV": 1.123, "slab_gap_eV": 3.286, "highest_filled_state_shares": {"O": 0.95, "Si": 0.0, "Hf": 0.04, "Na": 0.01, "Ti": 0.0}, "lowest_empty_state_shares": {"O": 0.71, "Si": 0.25, "Hf": 0.01, "Na": 0.03, "Ti": 0.0}, "threshold_shift_V": -1.897, "largest_force_left_eV_per_angstrom": 0.118, "dopants": {"Na": {"effective_coordination_number": 3.62, "oxygen_bond_angstrom": 2.362, "share_of_its_oxygens_on_Si": 0.46, "share_of_its_oxygens_on_Hf": 0.58}, "Ti": {"effective_coordination_number": 4.17, "oxygen_bond_angstrom": 1.852, "share_of_its_oxygens_on_Si": 0.25, "share_of_its_oxygens_on_Hf": 0.62}}, "Si_O_Si_bridges": 45, "oxygens_on_one_Si": 6, "O_O_bonds": 0}, "structure_from_the_learned_potentials": {"cell_angstrom": [10.5, 10.5, 29.0], "elements": "O O O O O O Si O O O O Si O Si O O O O O O Si Si O O O Si O O Si Si O O Si O O O Si Si O O O Si O Si O Si O O O O O Si Si Si O O Si Si O Si O Si O Si O O O Si O O O Si O O O Hf O O O Hf Hf Hf O O O Hf Hf O O O O O O O O O O O Hf O O Hf O Hf O Hf O O Hf Hf O O Hf O O Hf Hf Hf O O O O O Hf Hf Hf O O O O O O Hf O O O Hf Hf O O Hf Hf O O Na Ti O Na Na O Ti Na O Na O O Na O O", "tags": "100011010110110101000100011010111101001101001011100110001101101100100010121122221211212212122221111112212112212121122112222121111212211211122212111111111111111", "positions_angstrom": [[0.938, 5.347, 12.827], [0.661, 9.747, 8.47], [6.392, 0.08, 6.205], [7.056, 6.276, 8.095], [9.268, 0.822, 11.972], [6.639, 4.405, 10.028], [3.548, 4.322, 8.717], [1.421, 0.853, 13.083], [1.014, 5.761, 5.847], [1.803, 9.188, 10.803], [7.383, 9.661, 13.022], [2.032, 4.522, 6.146], [1.95, 7.762, 12.817], [6.88, 9.425, 10.221], [0.21, 8.219, 6.352], [8.755, 2.14, 9.762], [8.786, 9.761, 7.195], [3.666, 5.283, 10.024], [6.623, 9.384, 8.619], [3.448, 2.837, 9.364], [7.683, 5.137, 9.026], [5.748, 9.308, 12.843], [4.848, 4.446, 7.748], [6.923, 8.059, 6.27], [3.56, 4.6, 5.494], [10.295, 6.032, 9.79], [4.928, 3.556, 11.731], [0.083, 6.417, 8.258], [1.529, 10.331, 9.703], [8.781, 2.547, 8.219], [8.244, 8.688, 10.763], [3.558, 5.789, 12.514], [0.857, 8.296, 11.767], [4.715, 10.437, 13.022], [0.452, 0.403, 6.092], [7.401, 2.688, 11.94], [10.4, 6.648, 6.648], [6.131, 1.59, 6.772], [0.551, 4.674, 10.266], [10.149, 9.018, 12.528], [1.228, 3.154, 5.697], [0.908, 4.148, 11.755], [7.602, 1.926, 7.332], [0.953, 1.858, 6.658], [0.32, 7.172, 10.773], [5.069, 4.354, 6.141], [8.721, 5.849, 10.044], [5.701, 8.799, 11.163], [2.427, 3.557, 11.7], [2.431, 1.623, 7.268], [10.278, 2.245, 7.712], [0.32, 1.343, 12.033], [8.098, 1.514, 11.094], [3.51, 1.493, 8.46], [5.62, 2.829, 5.821], [5.017, 1.381, 7.926], [8.543, 8.701, 12.392], [6.508, 3.968, 11.599], [8.871, 6.285, 6.162], [3.685, 4.542, 11.502], [0.9, 1.086, 10.499], [7.275, 6.494, 6.503], [6.732, 5.095, 12.687], [2.195, 6.249, 13.354], [2.263, 4.556, 7.758], [8.531, 4.134, 8.088], [6.961, 0.504, 10.582], [10.399, 9.663, 7.024], [6.222, 5.468, 5.748], [3.064, 0.186, 9.269], [3.449, 0.193, 15.768], [7.186, 9.444, 7.084], [5.554, 7.922, 13.716], [3.999, 10.251, 23.494], [9.458, 9.355, 17.565], [9.24, 8.214, 19.272], [9.235, 2.605, 21.492], [7.495, 7.811, 23.448], [7.501, 10.254, 23.496], [5.746, 3.852, 23.076], [5.629, 2.552, 19.304], [7.498, 1.194, 21.971], [8.429, 7.333, 13.26], [2.263, 4.202, 17.847], [3.997, 2.558, 23.443], [0.434, 0.127, 17.993], [4.001, 6.438, 21.97], [9.248, 0.074, 21.682], [0.514, 3.94, 19.626], [3.996, 5.002, 23.502], [2.29, 6.664, 17.889], [2.241, 2.598, 21.491], [0.501, 4.998, 23.506], [9.243, 7.852, 21.49], [5.75, 0.075, 21.679], [5.677, 6.846, 17.806], [8.945, 4.287, 18.194], [4.079, 4.948, 16.266], [2.226, 2.799, 19.404], [7.502, 6.598, 19.776], [2.155, 2.914, 15.066], [5.751, 9.104, 23.068], [5.744, 2.602, 21.488], [4.129, 5.374, 18.226], [7.496, 5.003, 23.506], [9.343, 2.677, 19.354], [5.496, 1.3, 17.753], [0.491, 2.556, 23.446], [9.245, 3.853, 23.08], [5.81, 8.037, 19.428], [5.75, 5.323, 21.686], [3.896, 1.357, 19.814], [7.498, 6.442, 21.976], [4.005, 6.723, 19.875], [7.412, 9.166, 19.288], [2.252, 9.1, 23.069], [0.502, 6.436, 21.973], [6.863, 6.47, 14.071], [0.64, 0.515, 15.822], [2.257, 7.847, 21.484], [7.491, 2.56, 23.449], [4.005, 7.809, 23.442], [9.25, 5.326, 21.694], [2.231, 8.083, 19.305], [3.998, 1.189, 21.968], [0.422, 5.405, 18.218], [0.53, 6.734, 19.831], [9.515, 1.616, 17.72], [0.5, 1.399, 19.838], [0.507, 7.806, 23.44], [7.495, 1.828, 19.796], [2.25, 5.32, 21.683], [9.249, 9.105, 23.074], [2.16, 1.53, 17.84], [9.33, 6.765, 17.835], [0.499, 10.247, 23.499], [7.495, 5.687, 17.86], [3.745, 0.306, 17.822], [6.102, 4.27, 18.311], [2.246, 0.072, 21.68], [0.497, 1.188, 21.973], [2.247, 3.852, 23.076], [0.492, 9.247, 19.61], [5.751, 7.851, 21.484], [3.632, 1.465, 12.039], [2.054, 1.045, 14.984], [3.99, 3.87, 19.596], [10.066, 2.871, 15.945], [9.73, 7.746, 15.884], [10.496, 2.94, 12.233], [2.312, 4.523, 15.948], [7.601, 0.315, 17.738], [7.487, 5.986, 15.818], [3.136, 8.043, 16.048], [2.368, 6.236, 14.893], [4.215, 9.191, 19.008], [3.759, 7.768, 10.99], [0.496, 4.974, 16.233], [2.118, 9.388, 17.698]]}, "structure_after_r2SCAN": {"cell_angstrom": [10.5, 10.5, 29.0], "elements": "O O O O O O Si O O O O Si O Si O O O O O O Si Si O O O Si O O Si Si O O Si O O O Si Si O O O Si O Si O Si O O O O O Si Si Si O O Si Si O Si O Si O Si O O O Si O O O Si O O O Hf O O O Hf Hf Hf O O O Hf Hf O O O O O O O O O O O Hf O O Hf O Hf O Hf O O Hf Hf O O Hf O O Hf Hf Hf O O O O O Hf Hf Hf O O O O O O Hf O O O Hf Hf O O Hf Hf O O Na Ti O Na Na O Ti Na O Na O O Na O O", "tags": "100011010110110101000100011010111101001101001011100110001101101100100010121122221211212212122221111112212112212121122112222121111212211211122212111111111111111", "positions_angstrom": [[0.774, 5.317, 12.74], [0.661, 9.747, 8.47], [6.392, 0.08, 6.205], [7.056, 6.276, 8.095], [9.164, 0.788, 11.945], [6.608, 4.387, 9.982], [3.548, 4.322, 8.717], [1.178, 0.842, 13.211], [1.014, 5.761, 5.847], [1.799, 9.149, 10.806], [7.336, 9.701, 13.033], [2.032, 4.522, 6.146], [1.859, 7.722, 12.821], [6.833, 9.453, 10.225], [0.21, 8.219, 6.352], [8.74, 2.156, 9.756], [8.786, 9.761, 7.195], [3.613, 5.261, 10.048], [6.623, 9.384, 8.619], [3.448, 2.837, 9.364], [7.683, 5.137, 9.026], [5.715, 9.387, 12.826], [4.848, 4.446, 7.748], [6.923, 8.059, 6.27], [3.56, 4.6, 5.494], [10.283, 6.02, 9.785], [4.874, 3.594, 11.766], [0.083, 6.417, 8.258], [1.545, 10.312, 9.725], [8.781, 2.547, 8.219], [8.16, 8.675, 10.798], [3.402, 5.717, 12.615], [0.807, 8.29, 11.752], [4.717, 10.524, 13.075], [0.452, 0.403, 6.092], [7.34, 2.707, 11.923], [10.4, 6.648, 6.648], [6.131, 1.59, 6.772], [0.536, 4.645, 10.199], [10.098, 9.028, 12.485], [1.228, 3.154, 5.697], [0.828, 4.096, 11.7], [7.602, 1.926, 7.332], [0.953, 1.858, 6.658], [0.274, 7.174, 10.753], [5.069, 4.354, 6.141], [8.71, 5.841, 10.048], [5.626, 8.901, 11.15], [2.353, 3.516, 11.724], [2.431, 1.623, 7.268], [10.278, 2.245, 7.712], [0.212, 1.304, 12.041], [8.038, 1.538, 11.073], [3.51, 1.493, 8.46], [5.62, 2.829, 5.821], [5.017, 1.381, 7.926], [8.49, 8.719, 12.43], [6.447, 3.984, 11.562], [8.871, 6.285, 6.162], [3.597, 4.526, 11.53], [0.852, 1.016, 10.537], [7.275, 6.494, 6.503], [6.715, 5.168, 12.574], [1.988, 6.197, 13.375], [2.263, 4.556, 7.758], [8.531, 4.134, 8.088], [6.921, 0.538, 10.523], [10.399, 9.663, 7.024], [6.222, 5.468, 5.748], [3.064, 0.186, 9.269], [2.825, 0.163, 15.774], [7.186, 9.444, 7.084], [5.43, 7.937, 13.561], [3.288, 10.197, 23.493], [8.761, 9.293, 17.577], [8.527, 8.164, 19.294], [8.524, 2.55, 21.492], [6.784, 7.757, 23.448], [6.79, 10.199, 23.496], [5.035, 3.798, 23.076], [4.932, 2.499, 19.311], [6.787, 1.139, 21.971], [8.371, 7.394, 13.366], [1.475, 4.162, 17.873], [3.286, 2.504, 23.443], [-0.276, 0.058, 18.004], [3.29, 6.384, 21.97], [8.537, 0.02, 21.682], [-0.213, 3.877, 19.664], [3.284, 4.947, 23.501], [1.644, 6.627, 17.874], [1.53, 2.544, 21.49], [-0.21, 4.944, 23.505], [8.532, 7.798, 21.49], [5.039, 0.021, 21.678], [4.986, 6.774, 17.789], [8.264, 4.223, 18.16], [3.387, 4.737, 16.339], [1.494, 2.735, 19.391], [6.789, 6.538, 19.767], [1.393, 2.927, 15.095], [5.04, 9.049, 23.068], [5.033, 2.547, 21.488], [3.442, 5.307, 18.25], [6.785, 4.948, 23.505], [8.635, 2.614, 19.355], [4.81, 1.252, 17.756], [-0.22, 2.502, 23.446], [8.534, 3.798, 23.08], [5.117, 7.965, 19.436], [5.039, 5.268, 21.686], [3.159, 1.294, 19.786], [6.787, 6.387, 21.976], [3.31, 6.668, 19.877], [6.703, 9.111, 19.294], [1.541, 9.046, 23.068], [-0.209, 6.381, 21.973], [6.721, 6.503, 13.996], [-0.098, 0.35, 15.814], [1.546, 7.793, 21.484], [6.78, 2.505, 23.448], [3.294, 7.754, 23.441], [8.538, 5.272, 21.693], [1.541, 8.02, 19.314], [3.287, 1.135, 21.968], [-0.305, 5.347, 18.262], [-0.15, 6.672, 19.821], [8.828, 1.571, 17.711], [-0.195, 1.339, 19.816], [-0.204, 7.752, 23.44], [6.79, 1.773, 19.788], [1.539, 5.266, 21.683], [8.538, 9.05, 23.073], [1.463, 1.498, 17.743], [8.615, 6.717, 17.865], [-0.212, 10.193, 23.499], [6.804, 5.636, 17.857], [3.067, 0.264, 17.87], [5.433, 4.21, 18.347], [1.535, 0.018, 21.679], [-0.214, 1.134, 21.973], [1.536, 3.797, 23.076], [-0.212, 9.184, 19.618], [5.04, 7.796, 21.484], [3.493, 1.735, 13.122], [1.359, 1.04, 15.202], [3.27, 3.796, 19.578], [9.264, 2.971, 16.008], [9.419, 7.654, 15.986], [10.38, 2.906, 12.119], [1.601, 4.516, 15.986], [6.914, 0.256, 17.733], [6.905, 5.916, 15.782], [2.548, 8.033, 16.137], [1.924, 6.22, 14.918], [3.531, 9.126, 19.006], [3.744, 7.886, 11.473], [-0.18, 5.108, 16.211], [1.431, 9.351, 17.717]]}, "run_times": ["melt and quench of 2 cells with the learned potential PET-MAD, 64 runs (159 atoms): 2,550 to 6,234 s each on 4 vCPUs (AMD EPYC, Intel Xeon).", "r²SCAN relaxation, 128 runs (159 atoms): 99 to 938 s each on 16 vCPUs (AMD EPYC, Intel Xeon).", "HSE06 single point, 4 runs (159 atoms): 542 to 815 s each on 16 vCPUs (AMD EPYC, Intel Xeon)."]}